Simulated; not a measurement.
{"film": "amorphous In–Zn oxide (In:Zn = 1:2)", "defect": "an oxygen vacancy", "method": "Plane-wave PAW DFT in VASP 6.6.1, with the potentials In_d, Ga_d_GW, Zn, O and H, at 450 eV, in a periodic amorphous cell of about 72 metal atoms, made self-consistent at the one k-point (¼, ¼, ¼). Each run begins with a rough one in PBEsol, which in a charged cell gives a BRMIX warning, as it starts from neutral atoms. Every run is a single point at a structure that r²SCAN relaxed in our DFT code, in a cell that a learned potential had quenched. A defect's structure is a minimum from a search about one site. It needn't be the lowest there, nor its charge the stable one. The cell has one defect for about 100 O, and a uniform background cancels any charge. Its O are matched to the perfect film's by the least movement, which also names any vacant site, and a distance from the defect is from the nearest of that site and its H. The O K edge is the absorption of X-rays by one O's 1s electron, in the dipole approximation, as the mean of three polarisations. The cell is made self-consistent, without spin, with a whole 1s electron or half of one taken from that O and from the cell, in the meta-GGA r²SCAN or LAK. With that density held, the empty levels are found at four special k-points. A line's energy is its level, plus the cost in total energy of the whole hole in the same functional, plus one constant for each method, which puts crystalline ZnO's highest peak at 537.6 eV, the median of seven published spectra, which span 1.1 eV. Lines are Gaussians, 1 eV wide at half height, and there are no vibrations or excitations of a second electron. Everything is for 528 to 548 eV. The edge is where the cross-section first reaches 0.25 Mb, the mean energy is weighted by it, and a peak is a maximum that stands out by 3% of the highest. An initial-state shift is the depth of r²SCAN's 1s level with no hole, less the mean in the perfect cell. For that, the levels of the half of the atoms that lie furthest from the defect are aligned with the perfect cell's. The O is the hydroxyl's, or at a vacancy the one within 4 Å whose level the vacancy changes most, up or down. It's compared with the O at the same site of the perfect film. A film's spectrum would be the mean over all its O. In, Ga and Zn count as bonded to O within 2.65, 2.35 and 2.5 Å, and to H within 2.45, 2.2 and 2.25, and H to O within 1.3.", "film's_making": "The film is modelled by 7 cubic, periodic and stoichiometric cells of 156 atoms, with no surface and no hydrogen of their own. A learned potential cooled each from a melt, at 10 K/ps from 1,900 to 700 K, at no pressure. 1 more of this film's cells was dropped for beginning to crystallise. r²SCAN relaxed the cells to zero pressure, though a cube keeps a shear stress of about 1 GPa, and aged them: it put a vacancy (neutral, and +2) or a proton at each O, or a hydride beside each metal atom, relaxed, undid that and relaxed again, and kept any form that was over 0.04 eV lower with no O–O or metal–metal bond. A wider search can still find lower ones. A sputtered or ALD film isn't made so, and its structure may differ.", "known_errors": "At three sites in r²SCAN with a whole hole, a 3×3×3 mesh in place of the four k-points changed the cross-section by 1% on average, and moved the edge and peaks by at most 0.1 eV, though a faint peak can come or go. No larger cell was tried, and no second code has repeated a spectrum.", "lab_check": "Six measured peaks of crystalline β-Ga₂O₃, In₂O₃ and Mg(OH)₂ were compared with our nearest ones. On the scale that we had fixed beforehand, from the highest peaks of ZnO and MgO, r²SCAN's with a whole hole were 1.0 eV off on average, or 30% of the peaks' spacing, which misses our bar of 15%. That matched different peaks of MgO, so after seeing the spectra we set the scale here on ZnO alone. On it the miss is 0.5 eV (15%) with a whole hole in either functional, which is no fresh test. Half a hole does as well on the oxides, but gives no separate first peak in the hydroxide. The heights weren't checked, and we found no measured spectrum of a film like these or of a defect.", "series": "O K edges: oxygen vacancies in amorphous In–Zn oxide (In:Zn = 1:2)", "cell": {"name": "cell 6, site 135", "atoms_with_no_defect": "In24 Zn48 O84", "side_Å": 12.61, "film's_density_g/cm³": 6.17}, "charge": "0", "metals_about_the_vacant_site_in_the_perfect_film": "InZn2", "atoms_within_4_Å_of_the_defect_or_described_below,_by_their_numbers_in_this_cell,_xyz_in_Å": "the vacant site: 0.00 0.00 0.00; Zn 25: -1.28 -0.13 0.98; Zn 44: 1.30 0.47 0.88; In 1: 0.37 -1.48 -1.12; O 107: 1.34 -0.15 -2.63; O 106: -3.01 0.44 0.29; O 115: 1.40 -0.11 2.78; O 140: 2.99 0.93 -0.08; O 96: 0.53 -3.09 0.21; O 78: -1.23 1.68 -2.36; Zn 28: -0.15 2.93 -1.44; O 81: 1.44 2.34 1.78; O 113: -1.28 -1.47 -2.66; O 131: -1.44 1.89 2.35; O 77: -1.87 -1.26 2.48; Zn 42: -2.75 1.52 -1.34; Zn 34: -0.49 0.18 -3.39; Zn 39: 2.48 1.33 -2.19; Zn 58: -0.21 -0.87 3.51; O 83: 1.77 3.02 -1.52; Zn 57: -0.20 3.39 1.91", "O": "atom 131", "is": "the most changed O within 4 Å", "neighbours_(and_how_many_O_each_metal_has)": "Zn at 1.95 Å (4 O), Zn at 2.00 Å (4 O), In at 2.10 Å (5 O), Zn at 2.45 Å (3 O)", "from_the_defect_Å": 3.34, "in_the_perfect_film": "Zn at 1.96 Å (4 O), Zn at 2.01 Å (4 O), In at 2.12 Å (5 O), Zn at 2.28 Å (4 O)", "moved_from_there_Å": 0.04, "initial-state_shift_in_r²SCAN_eV": 0.26, "of_which_the_change_from_the_perfect_film_eV": -0.09, "absorption_in_the_perfect_film": {"cross-section_in_Mb_at_every_0.5_eV_from_528_eV": {"r²SCAN, whole hole": "0.00 0.00 0.00 0.00 0.00 0.01 0.04 0.13 0.27 0.51 0.76 0.93 1.02 1.06 1.00 0.99 1.06 1.08 0.99 0.82 0.64 0.52 0.44 0.41 0.38 0.36 0.32 0.30 0.28 0.27 0.25 0.23 0.24 0.29 0.34 0.39 0.39 0.37 0.37 0.42 0.44", "r²SCAN, half a hole": "0.00 0.00 0.00 0.00 0.01 0.04 0.09 0.18 0.33 0.52 0.71 0.85 0.97 1.01 1.00 1.07 1.25 1.38 1.35 1.13 0.91 0.75 0.64 0.58 0.54 0.48 0.42 0.38 0.35 0.31 0.27 0.27 0.31 0.36 0.41 0.44 0.41 0.40 0.45 0.48 0.45", "LAK, whole hole": "0.00 0.00 0.00 0.00 0.00 0.02 0.06 0.14 0.29 0.53 0.76 0.92 1.04 1.06 0.99 1.00 1.05 1.02 0.91 0.76 0.59 0.50 0.43 0.39 0.37 0.34 0.31 0.29 0.28 0.26 0.25 0.23 0.24 0.28 0.33 0.38 0.39 0.37 0.37 0.41 0.43"}, "peaks_in_eV_(and_Mb)": {"r²SCAN, whole hole": "534.4 (1.06), 536.3 (1.08)", "r²SCAN, half a hole": "536.7 (1.39)", "LAK, whole hole": "534.3 (1.07), 536.1 (1.05)"}, "edge_eV": {"r²SCAN, whole hole": 531.93, "r²SCAN, half a hole": 531.76, "LAK, whole hole": 531.88}, "mean_energy_eV": {"r²SCAN, whole hole": 538.14, "r²SCAN, half a hole": 538.31, "LAK, whole hole": 538.08}}, "absorption_with_the_defect": {"cross-section_in_Mb_at_every_0.5_eV_from_528_eV": {"r²SCAN, whole hole": "0.00 0.00 0.00 0.00 0.01 0.03 0.08 0.22 0.47 0.72 0.75 0.74 0.84 0.95 0.93 0.94 1.00 0.99 0.87 0.69 0.58 0.52 0.45 0.43 0.44 0.45 0.42 0.37 0.32 0.29 0.26 0.24 0.26 0.30 0.34 0.37 0.37 0.36 0.37 0.42 0.44", "r²SCAN, half a hole": "0.00 0.00 0.00 0.01 0.03 0.07 0.16 0.33 0.54 0.68 0.70 0.72 0.86 0.95 0.97 1.07 1.22 1.26 1.09 0.90 0.79 0.70 0.62 0.60 0.62 0.60 0.53 0.44 0.38 0.33 0.29 0.29 0.32 0.35 0.39 0.41 0.40 0.40 0.45 0.48 0.45", "LAK, whole hole": "0.00 0.00 0.00 0.00 0.01 0.03 0.10 0.24 0.50 0.73 0.74 0.74 0.86 0.96 0.91 0.91 0.96 0.94 0.81 0.64 0.55 0.50 0.44 0.42 0.43 0.44 0.40 0.36 0.31 0.28 0.26 0.24 0.25 0.29 0.33 0.37 0.37 0.36 0.36 0.41 0.43"}, "peaks_in_eV_(and_Mb)": {"r²SCAN, whole hole": "534.6 (0.96), 536.2 (1.01)", "r²SCAN, half a hole": "536.3 (1.27)", "LAK, whole hole": "534.5 (0.96), 536.1 (0.97)"}, "edge_eV": {"r²SCAN, whole hole": 531.59, "r²SCAN, half a hole": 531.3, "LAK, whole hole": 531.53}, "mean_energy_eV": {"r²SCAN, whole hole": 538.16, "r²SCAN, half a hole": 538.26, "LAK, whole hole": 538.11}}, "change_from_the_perfect_film_eV": {"edge": {"r²SCAN, whole hole": -0.35, "r²SCAN, half a hole": -0.46, "LAK, whole hole": -0.36}, "mean energy": {"r²SCAN, whole hole": 0.02, "r²SCAN, half a hole": -0.05, "LAK, whole hole": 0.03}}, "run_times": ["r²SCAN ground state, with core levels and field gradients, in VASP, 2 runs (155 to 156 atoms): 397 to 449 s each on 16 vCPUs (AMD EPYC).", "r²SCAN single point with a core hole, and its absorption at that density, in VASP, 2 runs (155 to 156 atoms): 1,523 to 1,657 s each on 16 vCPUs (AMD EPYC, Intel Xeon).", "r²SCAN single point with half a core hole, and its absorption at that density, in VASP, 2 runs (155 to 156 atoms): 1,458 to 2,084 s each on 16 vCPUs (Intel Xeon).", "LAK single point with a core hole, and its absorption at that density, in VASP, 2 runs (155 to 156 atoms): 1,626 to 1,845 s each on 16 vCPUs (AMD EPYC, Intel Xeon).", "LAK ground state, with core levels and field gradients, in VASP, 2 runs (155 to 156 atoms): 445 to 759 s each on 16 vCPUs (AMD EPYC, Intel Xeon)."]}